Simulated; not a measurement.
{"property": "adsorption energy", "adsorbate": "CF", "adsorbate_name": "carbon monofluoride", "adsorbate_formula": "CF", "surface": "bare CoSi₂(111), ending in a Si–Co–Si trilayer", "series": ["Adsorption of CFx on bare CoSi₂(111), ending in a Si–Co–Si trilayer, changing the number of F", "Adsorption of CF on bare silicides and aluminides, changing the compound"], "definition": "The energy of the slab with one adsorbate, less those of the relaxed clean slab and the free adsorbate, so that a negative one means binding. It has no zero-point, thermal or spin–orbit term.", "method": "Plane-wave PAW DFT, with a dipole correction and Gaussian smearing of 0.2 eV, extrapolated to none. r²SCAN+rVV10 relaxed the slabs at a cutoff of 570 eV with a shifted 3×3 mesh. rev-vdW-DF2, vdW-DF2 and RPBE each relaxed the lowest structure and its references again, with no search of its own (so a looser form may be lower in it) and with the slab scaled to its own lattice, at 510 eV (570 for vdW-DF2). The free adsorbate is in a box, at Γ with 0.01 eV of smearing. The DFT code's cutoffs are the middle of a smooth edge, and its single points have its search for lower electronic states. The slab's runs have no spin, and that with the adsorbate was tested for a magnetic state.", "slab": "The slab was cut from the bulk crystal, with 3 Si–Co–Si trilayers. The lowest is held at the bulk's places. Its cell has 54 Si and 27 Co, and one adsorbate on one side, which is 0.91 per nm².", "search": "The learned potential PET-MAD with D3 and another learned potential proposed poses from 208 starts and 24 further moves. DFT took a few steps in 12 trials, and went on to relax 5. The search was for the whole molecule, and didn't look for its reactions, whose products may lie much lower. Starts were put in contact, so a barrier may lie between the gas and a structure here.", "known_errors": "This sort of face wasn't checked against measurements. On others r²SCAN+rVV10 mostly bound small adsorbates too strongly, with mean errors of 23% for atoms, radicals and CO on bare metals, 31% for other molecules there and 41% on bare conducting compounds. Against the RPA on its own structures, on Cu, Ru, Mo and TiN, r²SCAN+rVV10 bound molecules more strongly by 0.42 eV on average (44%, in 38 cases), and atoms and radicals by 0.45 eV (12%, in 17). rev-vdW-DF2 did so by 21% and 13%. In 70 random cases, two searches that were at least as thorough as this one differed by over 0.05 eV in five (by up to 1.2 eV, or about 50%), and in a sixth only one of them found a minimum with the molecule whole. So a lower structure is missed in a few per cent or more. In 25 cases, 1.3 to 2 times the area moved the energy by 0.02 eV on average (1%), and 0.19 at most. On ten metallic faces two more held layers moved CO's and O's energies by 0.06 eV on average (2%), and by 0.13 at most.", "adsorption_energy_eV": {"r²SCAN+rVV10": -4.36, "rev-vdW-DF2": -4.18, "vdW-DF2": -2.97, "RPBE": -3.72}, "agreement": "The 4 functionals agree on the sign. They span 1.39 eV, or 32% of r²SCAN+rVV10's value.", "lower_product_from_another_start": {"about": "So in r²SCAN+rVV10 the whole adsorbate is at best metastable. The barrier to this wasn't calculated and may be high, and other products may lie lower.", "binding": "It is split into C (bonded to the surface's Si) and F (bonded to the surface's Si). Within the adsorbate 1 C–F bond opened. Within the slab 3 Co–Si bonds opened and 4 Co–Si bonds formed.", "energy_from_the_same_zero_eV": {"r²SCAN+rVV10": -6.01, "rev-vdW-DF2": -5.69, "vdW-DF2": -4.73, "RPBE": -5.13}}, "in_r²SCAN+rVV10": {"geometry": {"about": "A bond here is a distance within 0.4 Å of the sum of two covalent radii, or 0.3 Å with H.", "binding": "Its C is bonded to 3 Si of the surface, in a hollow with no atom of the next layer beneath it. Within the slab 3 Co–Si bonds opened and 4 Co–Si bonds formed.", "bonds_to_the_surface": {"adsorbate C to surface Si": {"ang": [1.99, 1.99, 2.01], "bond_index_ICOBI": [0.8, 0.8, 0.79]}}, "height_of_its_lowest_C_over_the_outermost_Si_ang": 0.78, "its_most_changed_bonds_free_and_adsorbed_ang": {"C–F": [[1.275, 1.394]]}, "largest_move_in_the_slab_but_for_H_ang": {"Co": 2.63}, "shortest_distance_to_its_periodic_images_ang": 11.26}, "parts_of_the_energy_eV": {"straining_the_slab": 0.87, "straining_the_adsorbate": 0.24, "joining_the_two_in_those_shapes": -5.47}, "rVV10's_term_within_the_whole_eV": -0.19, "bader_charges_e": {"net_on_the_adsorbate's_atoms": -1.83, "at_its_closest_bonds_before_and_after": {"adsorbate C": [0.68, -1.17], "surface Si": [0.41, 0.72]}}, "dipole_of_the_free_adsorbate_debye": 0.84, "work_function_clean_and_covered_eV": [5.33, 5.44], "moments_muB": {"free_adsorbate": 1.0, "clean_slab": 0.0, "slab_with_the_adsorbate": 0.0, "of_which_on_the_adsorbate_by_hirshfeld": 0.0}, "vibrations": {"about": "Harmonic and unscaled. The slab is fixed but for atoms bonded to the adsorbate (unless 6.5 or more times as heavy as their partner), so some modes are partly the slab's. The zero-point change is with all of it fixed. The adsorbed list has only modes with over 12% of their kinetic energy on the adsorbate. Modes against the surface are rough, and those under 100 cm⁻¹ aren't listed.", "free_per_cm": [1294], "adsorbed_per_cm": [938, 605, 589, 427, 340, 236, 207, 142, 134], "change_of_zero_point_energy_on_adsorption_eV": 0.09}, "other_relaxed_structures": [{"binding": "Its C is bonded to 1 Co and 1 Si of the surface.", "closest_bonds": ["adsorbate C to surface Co, 1.74 Å", "adsorbate C to surface Si, 1.87 Å"], "energy_from_the_same_zero_eV": -4.0}], "structure": {"about": "In Å, from the slab's nearest atom, with z along the outward normal.", "cell_ang": [[11.259, 0.0, 0.0], [-5.629, 9.75, 0.0], [0.0, 0.0, 25.0]], "adsorbate": ["C 1.59 0.87 0.80", "F 1.61 0.87 2.19"], "nearest_atoms_of_the_slab": ["Si 0.00 0.00 0.00", "Si 1.55 2.69 0.00", "Si 3.23 -0.07 0.13", "Si -0.30 1.97 -1.51", "Si 1.50 -1.34 -1.50", "Si 3.47 2.06 -1.50", "Co 3.40 -0.17 -2.24", "Co 3.42 -2.24 -0.72", "Co 5.21 0.85 -0.72", "Si 1.51 0.92 -3.12"]}}, "as_the_other_functionals_relaxed_it": {"rev-vdW-DF2": {"lattice_longer_by_percent": 0.8, "bond_from_its_C_to_Si_ang": 1.99}, "vdW-DF2": {"lattice_longer_by_percent": 3.1, "bond_from_its_C_to_Si_ang": 2.0}, "RPBE": {"lattice_longer_by_percent": 1.6, "bond_from_its_C_to_Si_ang": 2.0}}, "orbital_levels_from_the_vacuum_eV": {"about": "An empty level within 1.2 eV of the vacuum is left out.", "r²SCAN+rVV10": {"free_adsorbate": {"highest_filled": -5.08, "lowest_empty": -3.77}}}, "runs_below": "They are those on the slab with its adsorbate, and any that ran out of memory. The references' had like inputs, and are left out with their warnings. The first steps were stopped after six on purpose, which the DFT code can call a failure.", "run_times": ["relaxations with a learned potential, and not DFT (83 atoms): 27 s on one shared H100.", "search for poses with the learned potential PET-MAD-S 1.6.0 and D3 (83 atoms): 1,205 s on 16 vCPUs (AMD EPYC).", "r²SCAN+rVV10 first steps from several poses in the DFT code, 3 runs (83 atoms): 186 to 804 s each on 8 vCPUs (AMD EPYC).", "run in the DFT code that needed more memory: 1,247 s on 8 vCPUs (Intel Xeon).", "r²SCAN+rVV10 first steps from several poses in the DFT code (83 atoms): 968 s on 16 vCPUs (AMD EPYC).", "r²SCAN+rVV10 relaxation, 2 runs (83 atoms): 128 to 717 s each on 8 vCPUs (AMD EPYC, Intel Xeon).", "r²SCAN+rVV10 forces at displaced structures, for vibrations, in the DFT code (83 atoms): 3,594 s on 8 vCPUs (Intel Xeon).", "r²SCAN+rVV10 single point (83 atoms): 1,058 s on 16 vCPUs (Intel Xeon).", "r²SCAN+rVV10 single point, 2 runs (83 atoms): 499 to 514 s each on 8 vCPUs (Intel Xeon).", "rev-vdW-DF2 relaxation, 2 runs (83 atoms): 118 s each on 8 vCPUs (AMD EPYC).", "rev-vdW-DF2 single point, 2 runs (83 atoms): 56 to 85 s each on 8 vCPUs (AMD EPYC, Intel Xeon).", "vdW-DF2 relaxation, 2 runs (83 atoms): 253 to 440 s each on 8 vCPUs (Intel Xeon).", "vdW-DF2 single point, 2 runs (83 atoms): 62 to 194 s each on 8 vCPUs (AMD EPYC, Intel Xeon).", "RPBE relaxation, 2 runs (83 atoms): 131 to 322 s each on 8 vCPUs (AMD EPYC, Intel Xeon).", "RPBE single point, 2 runs (83 atoms): 72 to 198 s each on 8 vCPUs (Intel Xeon)."]}